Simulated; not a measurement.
{"formula": "GaTiSbO6", "space_group": "P4_2nm", "property": "refractive index and optical absorption", "method": {"name": "r²SCAN by independent particles, moved to HSE06's gap, without excitons, local fields, phonons or spin–orbit coupling", "program": "dft", "known_error": "In our tests on 54 crystals with direct gaps over 1.2 eV, it missed the refractive index measured below the gap by 3% on average, while Abbe numbers were about a quarter too high, and absorption near the edge was often only half the measured."}, "notes": ["If p, d or f levels of Sb form a band edge, spin–orbit coupling mixes them, which can brighten a weak or forbidden transition, though not one that parity forbids, and can shrink the spread between polarisations.", "The onsets share the error of HSE06's gap. In our tests on 25 oxides of early transition metals to which it gave 2 to 4 eV, HSE06 missed the measured gap, mostly an edge of absorption, by 0.4 eV on average, and was usually too wide.", "The remaining notes are on the crystal's structure and ground state.", "The gap in r²SCAN is typically 20 to 30% too narrow, by our tests."], "structure": {"cell": {"a": 4.601, "c": 9.058}, "sites": [["Ga", "2a", 0, 0, 0], ["Ti", "2a", 0, 0, 0.3315], ["Sb", "2a", 0, 0, 0.6673], ["O", "4c", 0.1945, 0.1945, 0.1687], ["O", "4c", 0.1947, 0.1947, 0.4989], ["O", "4c", 0.197, 0.197, 0.8333]], "relaxed_in": "r²SCAN", "starting_structure": "a calculated one from the Alexandria database"}, "values": {"refractive_index_at_long_wavelengths": 2.09, "electronic_permittivity": 4.38, "refractive_index_at_589_nm": 2.15, "refractive_index_at_589_nm_by_polarisation": {"across c": 2.1, "along c": 2.24}, "birefringence_at_long_wavelengths": 0.127, "birefringence_at_589_nm": 0.134, "abbe_number": 27, "onset_of_direct_absorption_at_1_per_μm_eV": 4.41, "onset_above_band_gap_eV": 0.98, "onset_of_direct_absorption_at_10_per_μm_eV": 4.98, "direct_absorption_at_589_nm_per_μm": 0, "efficiency_of_an_ideal_solar_cell_0.5_μm_thick_by_direct_absorption_percent": 0.0}, "ground_state": {"method": "r²SCAN", "program": "dft", "energy_above_hull_meV_per_atom": 12, "magnetic_order": "none"}, "notes_on_the_results": {"notes": ["Every transition is moved up by 1.31 eV, which makes the least direct gap 3.43 eV, as in HSE06. That is also its band gap.", "The transition across r²SCAN's least direct gap, at Γ, is forbidden or nearly so: its Kane energy 2|p|²/m is under 0.01 eV. The first transition at that point whose mean Kane energy is 1 eV or more lies 2.17 eV higher.", "Direct absorption that is under 1 per μm, but can still matter in a thick piece, begins at the least direct gap of 3.43 eV.", "Some polarisation reaches 1 per μm at 4.38 eV, and at 4.69 eV all of them do, a spread of 0.31 eV. By axis, it is first reached at 4.38 eV across c and 4.69 eV along c.", "Up to 10 eV, the mean ε₂, smoothed, has peaks of 7.9 at 5.7 eV, 4.0 at 7.9 eV and 5.2 at 9.1 eV."]}, "run_times": {"this_property": ["HSE06 single point with band energies (18 atoms, 75 k-points, bands at 4 k-points): 72 s on 16 vCPUs (AMD EPYC).", "r²SCAN single point with independent-particle optics, 2 runs (18 atoms, 100 k-points): 18 s (1 k-point for the optics, 35 empty bands) and 4.6 min (56 empty bands) on 4 vCPUs (AMD EPYC).", "Together these used 39 vCPU-minutes."]}}